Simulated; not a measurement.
{"material": "amorphous Ta₆₈Zr₃₂ oxide", "family": "amorphous high-κ oxides", "design": {"base": "Ta", "second": "Zr", "second_percent": 32, "third": null, "third_percent": 0, "fourth": null, "fourth_percent": 0, "nitrogen": 0}, "nominal_atomic_percent": {"O": 70.06, "Ta": 20.36, "Zr": 9.58}, "method": "One cell of this glass, which learned potentials quenched from the melt and DFT then relaxed. One cell's values scatter about the glass's. Springs kept the hot anions from pairing. So fast a quench leaves more disorder than a real glass has, and the composition may really crystallise or unmix. VASP then calculated the cells in r²SCAN+rVV10 at one k-point, without spin. A cell counts as relaxed if no force is over 0.15 eV/Å. A learned potential proposes how the ions follow a strain or a field, and directions in which it slides are pinned. That can leave one cell's modulus a fifth too high. The moduli are Voigt's averages, an upper bound. Neighbours are counted within 1.32 times the cation's usual distance to its three nearest anions, and their means are over the cations. The mean bond length averages each kind of bond's median. The formation energy is from the elements' crystals and molecules, whose runs had their own cutoff and k-meshes, with no correction. The electrons' responses are plain r²SCAN's. The spectrum is of independent electrons on a finer mesh, with the empty bands raised by HSE06's shift. Tauc's line is fitted where α is 30,000 to 200,000 per cm, and no gap is given where it ends well below the cells' lowest transitions. The index is at 633 nm, from ε∞ in a finite field, with that spectrum's dispersion.", "check_against_measurements": {"summary": "Against measurements on dense films and bulk glasses of oxides and oxynitrides, this method's mean error, and its root-mean-square error in a change, were: density 1% low and 5% (45 cases); Young's modulus 18% low and 21% (29 cases); index 1% high and 3% (34 cases); dielectric constant κ 3% low and 37% (76 cases); Tauc gap 13% low and 23% (31 cases, and 1 with no value). Over amorphous materials of all sorts, they were 1% high and 2% for 50 bond lengths, and 1% high and 13% for 53 coordination numbers. No formation energy or thermal conductivity was compared.", "properties": {"density": {"bar": "met", "least_change_taken_as_resolved": "12%"}, "Young's modulus": {"bar": "missed, with an error in a change of 21% (23% among films), against a bar of 11% and 64% for predicting no change", "least_change_taken_as_resolved": "26%"}, "refractive index": {"bar": "missed, with an error in a change of 4.1% among films, against a bar of 3.5% and 19% for predicting no change", "least_change_taken_as_resolved": "7%"}, "dielectric constant κ": {"bar": "missed, with an error in a change of 37% (45% among films), against a bar of 15% and 90% for predicting no change", "least_change_taken_as_resolved": "57%"}, "Tauc gap": {"bar": "missed, with an error in a change of 23%, against a bar of 9% and 39% for predicting no change", "least_change_taken_as_resolved": "26%"}, "mean bond length": {"bar": "missed, with an error in a change of 2.7% among films, against a bar of 2% and 22% for predicting no change", "least_change_taken_as_resolved": "4%"}, "mean coordination number": {"bar": "missed, with an error in a change of 13% (15% among films), against a bar of 10% and 69% for predicting no change", "least_change_taken_as_resolved": "17%"}}}, "known_limit": "In the comparison with measurements, five of nine films with much La or Zr had a calculated κ of 1.6 to 1.8 times the measured one, though two of LaLuO₃ had a third too little. So a rise in κ that comes from adding either may not be real.", "atoms_in_the_cell": {"O": 68, "Ta": 20, "Zr": 9}, "density_g_per_cm3": 7.375, "youngs_modulus_gpa": 125.592, "mean_coordination": 6.207, "mean_bond_length_angstrom": 2.036, "formation_energy_ev_per_atom": -3.218, "static_dielectric_constant": 19.312, "refractive_index": 2.167, "tauc_gap_ev": 4.755, "bulk_modulus_gpa": 116.195, "shear_modulus_gpa": 47.578, "electronic_dielectric_constant": 4.51, "hse06_gap_between_levels_at_gamma_ev": 4.8, "failures": [], "structure_from_the_learned_potential": {"cubic_cell_side_angstrom": 10.782, "positions_angstrom": {"O": [[7.176, 3.572, 10.345], [6.156, 5.267, 8.183], [6.524, 0.346, 1.559], [9.901, 1.06, 8.745], [5.562, 6.089, 0.026], [0.929, 3.371, 7.771], [0.479, 7.537, 3.072], [4.404, 3.673, 3.6], [2.465, 4.21, 5.65], [10.614, 9.917, 4.644], [8.894, 5.897, 7.858], [9.171, 3.395, 7.701], [8.977, 5.997, 3.179], [8.308, 5.623, 0.758], [6.833, 0.784, 8.919], [3.702, 2.729, 7.127], [6.869, 3.128, 2.147], [2.191, 3.891, 0.906], [7.183, 9.289, 4.774], [5.549, 7.374, 4.395], [1.515, 8.227, 5.578], [9.736, 8.152, 6.486], [5.685, 4.675, 5.432], [3.774, 6.205, 2.418], [0.269, 4.626, 2.265], [8.715, 1.231, 0.237], [4.513, 1.81, 9.318], [8.059, 3.883, 4.876], [6.421, 5.42, 2.97], [5.033, 8.269, 7.696], [6.703, 8.194, 2.153], [2.687, 1.346, 4.47], [3.939, 9.649, 1.929], [5.328, 10.668, 7.26], [2.303, 8.397, 7.934], [9.146, 8.295, 4.02], [1.301, 5.862, 8.23], [5.372, 2.064, 5.421], [8.995, 10.644, 2.757], [7.34, 1.582, 3.952], [6.976, 7.657, 8.968], [6.807, 2.874, 7.538], [9.071, 0.758, 6.147], [3.503, 7.029, 9.882], [1.09, 0.659, 6.584], [7.929, 9.448, 7.393], [3.804, 1.235, 1.215], [7.694, 6.485, 5.517], [9.646, 8.298, 1.289], [10.66, 9.125, 9.119], [9.554, 2.68, 2.358], [1.725, 1.664, 10.635], [10.268, 3.609, 10.387], [10.651, 2.81, 5.183], [10.77, 5.578, 5.265], [10.227, 6.707, 9.861], [1.221, 1.599, 2.245], [2.207, 9.515, 10.696], [1.448, 6.544, 0.581], [0.113, 10.473, 0.924], [4.689, 3.89, 0.763], [8.235, 9.544, 9.884], [3.601, 9.569, 5.6], [5.456, 9.392, 10.238], [3.2, 4.167, 9.367], [3.252, 6.579, 5.146], [3.846, 6.051, 7.502], [1.585, 9.934, 2.888]], "Ta": [[3.526, 2.602, 10.722], [6.689, 4.778, 0.934], [5.656, 9.517, 1.332], [10.774, 7.38, 4.939], [2.276, 0.047, 1.258], [2.573, 4.532, 7.619], [10.451, 9.397, 2.616], [6.413, 3.273, 4.076], [10.515, 1.907, 6.78], [7.425, 7.238, 3.814], [8.741, 9.714, 5.602], [0.533, 2.946, 1.194], [3.385, 7.964, 6.52], [9.791, 10.538, 10.115], [8.063, 1.386, 2.204], [4.576, 5.847, 4.076], [5.345, 1.722, 7.602], [5.249, 6.681, 8.908], [3.576, 2.789, 5.107], [6.398, 9.663, 8.551]], "Zr": [[9.896, 4.237, 3.918], [10.411, 4.787, 8.747], [1.537, 7.844, 9.714], [3.33, 5.637, 0.61], [10.197, 6.378, 1.316], [9.017, 7.835, 8.515], [8.15, 2.309, 9.222], [1.846, 10.358, 5.013], [7.483, 4.839, 6.732]]}}, "structure_relaxed_by_dft": {"cubic_cell_side_angstrom": 10.757, "positions_angstrom": {"O": [[7.161, 3.568, 10.331], [6.136, 5.227, 8.178], [6.494, 0.332, 1.553], [9.891, 1.064, 8.727], [5.554, 6.076, 0.018], [0.935, 3.366, 7.766], [0.492, 7.521, 3.062], [4.402, 3.657, 3.588], [2.459, 4.209, 5.628], [10.576, 9.945, 4.635], [8.876, 5.891, 7.833], [9.163, 3.394, 7.682], [8.987, 6.004, 3.219], [8.296, 5.606, 0.795], [6.819, 0.774, 8.889], [3.699, 2.737, 7.11], [6.847, 3.11, 2.15], [2.184, 3.88, 0.9], [7.153, 9.256, 4.729], [5.515, 7.347, 4.435], [1.488, 8.217, 5.562], [9.712, 8.149, 6.454], [5.663, 4.658, 5.429], [3.79, 6.193, 2.4], [0.278, 4.616, 2.267], [8.694, 1.221, 0.237], [4.518, 1.818, 9.308], [8.039, 3.871, 4.87], [6.413, 5.414, 2.974], [5.038, 8.238, 7.645], [6.673, 8.145, 2.147], [2.666, 1.341, 4.435], [3.913, 9.601, 1.929], [5.279, 10.639, 7.248], [2.321, 8.392, 7.89], [9.134, 8.295, 4.007], [1.307, 5.858, 8.22], [5.363, 2.049, 5.414], [8.974, 10.628, 2.745], [7.333, 1.556, 3.953], [6.962, 7.627, 8.937], [6.82, 2.852, 7.51], [9.048, 0.769, 6.157], [3.499, 7.02, 9.843], [1.118, 0.667, 6.606], [7.888, 9.414, 7.345], [3.811, 1.227, 1.229], [7.669, 6.475, 5.523], [9.631, 8.299, 1.265], [10.634, 9.105, 9.077], [9.527, 2.678, 2.35], [1.724, 1.659, 10.602], [10.225, 3.579, 10.354], [10.636, 2.79, 5.177], [10.751, 5.538, 5.297], [10.189, 6.685, 9.839], [1.224, 1.598, 2.241], [2.198, 9.502, 10.656], [1.446, 6.536, 0.566], [0.122, 10.463, 0.93], [4.684, 3.881, 0.79], [8.212, 9.516, 9.845], [3.609, 9.554, 5.542], [5.43, 9.344, 10.208], [3.225, 4.182, 9.356], [3.19, 6.557, 5.097], [3.832, 6.046, 7.459], [1.583, 9.911, 2.896]], "Ta": [[3.519, 2.597, 10.706], [6.659, 4.779, 0.958], [5.629, 9.472, 1.328], [10.731, 7.333, 4.92], [2.277, 0.044, 1.259], [2.577, 4.519, 7.604], [10.433, 9.383, 2.618], [6.401, 3.242, 4.081], [10.5, 1.907, 6.793], [7.395, 7.242, 3.828], [8.715, 9.711, 5.569], [0.514, 2.936, 1.189], [3.392, 7.946, 6.46], [9.776, 10.505, 10.091], [8.024, 1.381, 2.181], [4.55, 5.814, 4.075], [5.336, 1.716, 7.586], [5.232, 6.664, 8.872], [3.556, 2.776, 5.093], [6.373, 9.636, 8.525]], "Zr": [[9.884, 4.22, 3.92], [10.385, 4.797, 8.736], [1.543, 7.834, 9.66], [3.32, 5.625, 0.597], [10.181, 6.382, 1.317], [8.988, 7.83, 8.479], [8.134, 2.318, 9.207], [1.833, 10.338, 5.02], [7.468, 4.821, 6.732]]}}, "run_times": ["melt and quench on the learned potential PET-MAD-S 1.6 (with VASP's single points, to correct its pressure), 6 runs (97 to 100 atoms): 3,393 to 7,747 s each on 4 vCPUs (AMD EPYC, Intel Xeon).", "r²SCAN+rVV10 relaxation in VASP, 6 runs (97 to 100 atoms): 296 to 1,809 s each on 16 vCPUs (AMD EPYC).", "r²SCAN response to a field in VASP, 4 runs (97 to 100 atoms): 1,213 to 3,192 s each on 16 vCPUs (AMD EPYC, Intel Xeon).", "r²SCAN+rVV10 force constants in VASP, 4 runs (97 to 100 atoms): 425 to 943 s each on 16 vCPUs (AMD EPYC).", "r²SCAN+rVV10 elastic constants in VASP, 6 runs (97 to 100 atoms): 545 to 1,320 s each on 16 vCPUs (AMD EPYC, Intel Xeon).", "HSE06 levels in VASP, 4 runs (97 to 100 atoms): 249 to 404 s each on 16 vCPUs (AMD EPYC, Intel Xeon).", "r²SCAN optical spectrum in VASP, 4 runs (97 to 100 atoms): 920 to 1,114 s each on 16 vCPUs (AMD EPYC, Intel Xeon)."]}